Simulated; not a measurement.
{"film": "amorphous Ga₂O₃", "defect": "two H in an oxygen vacancy", "series": "Pairs of H in oxygen vacancies in amorphous Ga₂O₃, from site to site", "method": "Plane-wave PAW DFT in our DFT code, at the one k-point (¼, ¼, ¼) and at the film's own fixed lattice. r²SCAN found the structures, with the middle of a smooth cutoff at 330 eV in the searches and then at 540 eV. HSE06, DD-PBE0 and HISS are single points at those structures, at 510 eV. DD-PBE0 has 1/ε∞ = 0.307 of exact exchange, by the film's calculated ε∞, and HISS is a double range-separated hybrid. An even number of electrons was relaxed without spin, and then tested for a lower magnetic state in r²SCAN, but in the hybrids only at saddles with a narrow gap. \"HSE06, relaxed\" is no single point, but has each structure converged again in HSE06. At each charge DFT relaxed starting structures about the site, and for a full shell that stayed there a learned potential proposed more. The lowest form at the site was taken, which needn't be the lowest in the cell. Where hops were searched, it then settled, step by step, into any lower minimum that it reaches with its electrons kept, either over less than 0.2 eV or, if that minimum is no hop away, by a way no higher than its lowest hop. Values are for the settled form unless they say otherwise. At charge 0 only forms with both H on metals were searched, and others may lie lower. At +2, which was searched less widely, the pair is H₂, or one H on metal with a hydroxyl near it. A formation energy has the Fermi level at the conduction edge, counts O from ½O₂ and H from ½H₂ at rest, and has Kumagai and Oba's correction for a charge's images. A level (q/q′) is the Fermi level at which those charges tie. Levels are counted from the same method's conduction edge in the perfect cell, with its atoms at rest, so a negative one is in the gap and a positive one in the band. That edge is at Γ, from a 2×2×2 mesh. Electrons that spread over more than a quarter of the atoms are the band's, and give no value. Atoms' shares and charges, lengths and harmonic wavenumbers are r²SCAN's. A free energy adds the ideal gas and three modes for each atom that comes or goes, and no other change in the film's vibrations or edges. To see whether the glass itself had relaxed, each full shell's form was undone, with any missing O put back in the best of up to 25 holes. A form one hop away wasn't, and may include such a gain. It's the end of one of the lowest few hops, and others may end lower. In, Ga and Zn count as bonded to O within 2.65, 2.35 and 2.5 Å, and to H within 2.45, 2.2 and 2.25. A bond to O is broken or made if it passes that by 0.15 Å on both sides. Coordinates are in Å from the O, the vacant site, the H or the middle of two H.", "film's_making": "The film is modelled by 8 cubic, periodic and stoichiometric cells of 180 atoms, with no surface and no hydrogen of their own. A learned potential cooled each from a melt, at 10 K/ps from 1,900 to 700 K, at no pressure. r²SCAN relaxed the cells to zero pressure, though a cube keeps a shear stress of about 1 GPa, and aged them: it put a vacancy (neutral, and +2) or a proton at each O, or a hydride beside each metal atom, relaxed, undid that and relaxed again, and kept any form that was over 0.04 eV lower with no O–O or metal–metal bond. A wider search can still find lower ones. A sputtered or ALD film isn't made so, and its structure may differ.", "known_errors": "At 34 sites r²SCAN's search was repeated with twice the effort and another seed. Of their 60 forms, 49 kept their energy within 0.05 eV. Seven came out lower, by up to 0.4 eV (about 30% of r²SCAN's gap), and four higher, by up to 0.75. Forms in five compositions were relaxed again in cells eight times as large, in r²SCAN at the lower cutoff and with no new search. Some bare vacancies then gave their electrons to the band, and fell by 0.4 to 1.5 eV (30% of r²SCAN's gap or more), so the small cell can hold forms that a film wouldn't. They were all three neutral ones whose filled level lay within 0.3 eV of the conduction edge, three of 13 from there to 0.7, and seven of nine at +1 within 0.6, but none of 13 deeper forms. With electrons kept at the defect, 39 levels moved by 0.05 eV (root mean square; 4% of that gap), and 81 formation energies by 0.06, but 20 others, in which more than five atoms move over 0.5 Å, by 0.18 (15%). At the same structures, 16 r²SCAN levels differed in VASP by 0.04 eV, and 40 formation energies by 0.07 (root mean squares; 3 and 5% of the gap). From each method's conduction edge, 29 levels lay on average 0.57 eV higher in r²SCAN than in the RPA with G₀W₀'s edge, and 0.40 higher in HSE06 (19 and 14% of G₀W₀'s gap). DD-PBE0's and HISS's differed from the RPA's by 2 and 5% of it (root mean squares), though their gaps are 17% wider.", "lab_check": "We found no measured thermodynamic level or formation energy of this defect in an amorphous film, so those and their trends with composition are unchecked. HSE06's gap of amorphous InGaZnO₄ is 21% under measured ones, and DD-PBE0's and HISS's are 8 to 9% over.", "cell": {"atoms": "Ga72 O108", "side_Å": 12.8, "film's_density_g/cm³": 5.26}, "site": "cell 7, site 179 (Ga3), an O that was chosen at random, apart from its cell's others", "that_O_in_the_perfect_film": {"its_metals_(and_how_many_O_each_has)": "Ga at 1.86 Å (4 O), Ga at 1.86 Å (4 O), Ga at 1.89 Å (4 O)", "Bader_charge_e": -1.34, "electron's_potential_energy_over_the_mean_at_O_eV": -0.25, "atoms_within_3.5_Å_xyz": "O 0.00 0.00 0.00; Ga -0.93 -1.32 -0.91; Ga 1.11 1.44 -0.35; Ga -0.41 -0.43 1.80; O -1.05 -0.31 -2.51; O -1.38 -1.94 1.38; O 1.29 -0.26 2.42; O 2.67 0.71 0.31; Ga 2.47 -1.11 0.82; O 1.63 1.34 -2.14; O -2.75 -1.13 -0.69; O 1.22 -2.55 1.20; O -1.59 0.74 2.56; O -0.41 -3.06 -0.87; O 0.88 3.06 0.60; O -0.81 2.81 -1.45; Ga 0.38 0.60 -3.23; O -2.95 1.56 -0.18"}, "cell's_gap_eV": {"r²SCAN": 2.29, "HSE06": 3.44, "DD-PBE0": 4.74, "HISS": 4.49, "HSE06, relaxed": 3.46}, "calculated_static_permittivity_in_the_correction": 11.1, "charges": [{"charge": "+2", "starting_structures": "31", "hydrogen_is": "one H on metal and a hydroxyl", "hydrogen": [{"nearest_O_Å": 2.484, "its_metals": "Ga at 1.77 Å (4 O), Ga at 1.77 Å (4 O)", "other_H_Å": 2.552, "Bader_charge_e": -0.49}, {"nearest_O_Å": 1.035, "next_O_Å": 1.44, "between_those_O_Å": 2.43, "nearest_O's_metals": "Ga at 1.89 Å (4 O), Ga at 2.00 Å (4 O)", "other_H_Å": 2.552, "Bader_charge_e": 0.63}], "from_the_chosen_site_Å": 1.11, "film's_change": {"furthest_move": "O by 0.55 Å", "move_over_0.5_Å": "1 O", "bonds_broken": "2 Ga–O", "bonds_made": "2 Ga–O"}, "H's_wavenumbers_cm⁻¹": [2445, 1436, 1364, 1071, 917, 718], "formation_energy_eV": {"r²SCAN": 4.71, "HSE06": 5.08, "DD-PBE0": 6.23, "HISS": 6.27, "HSE06, relaxed": 5.11}, "of_which_the_images'_correction_in_r²SCAN_eV": 0.49, "to_add_for_a_free_energy_eV": {"for its O, against 0.2 bar of O₂": {"100 °C": -0.4}, "for its H, against 0.05 bar of H₂": {"100 °C": 0.73}, "note": "Those two gases can't be in equilibrium together. In H₂, water sets a far lower potential for O, which wasn't calculated."}}, {"charge": "+1", "starting_structures": "2, of which 1 trapped their charge elsewhere in the film and 1 gave electrons to the conduction band", "no_form": "r²SCAN found none here, and the hybrids weren't tried."}, {"charge": "0", "starting_structures": "37", "hydrogen_is": "two H on metals", "hydrogen": [{"nearest_O_Å": 2.679, "its_metals": "Ga at 1.66 Å (3 O), Ga at 1.75 Å (3 O)", "other_H_Å": 2.264, "Bader_charge_e": -0.46}, {"nearest_O_Å": 2.569, "its_metals": "Ga at 1.58 Å (4 O)", "other_H_Å": 2.264, "Bader_charge_e": -0.45}], "from_the_chosen_site_Å": 0.25, "film's_change": {"furthest_move": "O by 0.35 Å"}, "atoms_within_3.5_Å_xyz": "H -0.46 0.87 0.55; H 0.46 -0.87 -0.55; Ga 0.90 1.60 -0.07; Ga -0.98 -1.45 -0.81; Ga -0.65 -0.22 1.90; O 2.44 0.77 0.53; O -1.27 -0.15 -2.31; O -1.42 -1.80 1.43; O 1.05 -0.30 2.49; Ga 2.32 -1.11 0.93; O 1.44 1.47 -1.86; O -2.79 -1.06 -0.52; Ga 0.22 0.68 -2.95; O 1.15 -2.61 1.28; O -0.95 2.91 -1.18; O -0.71 -3.27 -0.69; O 0.78 3.24 0.84; O -3.07 1.63 0.06; O -1.82 0.78 2.86", "H's_wavenumbers_cm⁻¹": [1814, 1609, 1042, 962, 803, 587], "formation_energy_eV": {"r²SCAN": 4.57, "HSE06": 4.52, "DD-PBE0": 4.58, "HISS": 4.81, "HSE06, relaxed": 4.51}, "a_lower_form_one_hop_away": {"hop": "from two H on metals to one H on metal and a hydroxyl", "barrier_in_r²SCAN_eV": 1.75, "formation_energy_eV": {"r²SCAN": 4.24, "HSE06": 4.1, "DD-PBE0": 4.19, "HISS": 4.45, "HSE06, relaxed": 4.1}}, "to_add_for_a_free_energy_eV": {"for its O, against 0.2 bar of O₂": {"100 °C": -0.4}, "for its H, against 0.05 bar of H₂": {"100 °C": 0.65, "250 °C": 0.9}, "note": "Those two gases can't be in equilibrium together. In H₂, water sets a far lower potential for O, which wasn't calculated."}}], "level_(+2/0)_from_the_conduction_edge_eV": {"r²SCAN": -0.07, "HSE06": -0.28, "DD-PBE0": -0.82, "HISS": -0.73, "HSE06, relaxed": -0.3}, "that_level_with_the_lower_forms_one_hop_away_eV": {"r²SCAN": -0.23, "HSE06": -0.49, "DD-PBE0": -1.02, "HISS": -0.91, "HSE06, relaxed": -0.51}, "stable_charge_at_the_conduction_edge,_before_any_hop": {"r²SCAN": "0", "HSE06": "0", "DD-PBE0": "0", "HISS": "0", "HSE06, relaxed": "0"}, "those_methods_agree_on_it": true, "note_on_the_runs": "A run of rough relaxations has up to four, with the time of all and the steps of the longest.", "run_times": ["rough r²SCAN relaxations of a search, in our DFT code, 22 runs (180 to 181 atoms): 55 to 629 s each on 8 vCPUs (AMD EPYC, Intel Xeon).", "relaxations with a learned potential, and not DFT, 2 runs (181 atoms): 6 to 10 s each on one shared H100.", "r²SCAN relaxation and single point, in our DFT code, 2 runs (181 atoms): 218 to 325 s each on 8 vCPUs (AMD EPYC).", "single points in HSE06, DD-PBE0, HISS, with the search for lower states, in our DFT code, 3 runs (180 to 181 atoms): 35 to 50 s each on one H200.", "HSE06 relaxation and single point, in our DFT code, 3 runs (180 to 181 atoms): 19 to 29 s each on one H200.", "r²SCAN force constants by finite differences, in our DFT code, 3 runs (180 to 181 atoms): 298 to 738 s each on 8 vCPUs (AMD EPYC, Intel Xeon).", "the molecule O₂ in each method, in our DFT code (2 atoms): 46 s on one H200.", "the molecule H₂ in each method, in our DFT code (2 atoms): 47 s on one H200.", "rough r²SCAN relaxations of a search, in our DFT code (180 atoms): 12 s on one H200.", "r²SCAN relaxation and single point, in our DFT code (180 atoms): 14 s on one H200.", "single points in r²SCAN, HSE06, DD-PBE0, HISS, with the search for lower states, in our DFT code (180 atoms): 116 s on one H200.", "single points in HSE06, with the search for lower states, in our DFT code (180 atoms): 36 s on one H200."]}